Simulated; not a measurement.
{"material": "amorphous SiO₂/largely crystalline HfO₂ with an oxide layer of 75% Al and 25% Nb", "family": "dipole layers between amorphous silica and largely crystalline hafnia", "design": {"dopant": "Nb", "codopant": "Al", "share": 75}, "added_cations_1e14_per_cm2": {"Al": 5.44, "Nb": 1.81}, "method": "Learned potentials made this structure. NEP89 quenched the two films, and PET-MAD relaxed them, and then, with every mass set to 25 u, melted the middle of the stack at 5000 K, held it at 3200 K for 4.5 ps, cooled it to 1400 K in 9 ps and then to 100 K, and relaxed it. r²SCAN at 500 eV (PAW, Γ point, dipole correction) then relaxed it for up to 12 steps, towards 0.12 eV/Å. Atoms tagged 0 stayed where the potentials put them, and those tagged 2 moved as one body. The undoped stacks' and crystalline oxides' values were calculated beforehand in the DFT code, with the same PAW files. A threshold shift is the vacuum step of a blank, which is the same stack with a layer of HfO₂, less this stack's.", "check_against_measurements": "This method missed its check: for six elements, differences between mean shifts were 0.32 V off, where 0.25 was allowed and predicting no change gives 0.44. That supports a large change's direction, and not its size. The other quantities are unchecked. Measured with Al alone, in other stacks: +40 mV for each 10¹⁴/cm² (Suarez-Segovia et al., IEEE Electron Device Letters), and +0.12 V for 0.56 nm of its oxide (Zheng et al., IEEE Transactions on Electron Devices, 2022). No measured shift was compared for Nb.", "limits": "There is no silicon channel, gate metal or fixed charge, and the layer was put at the interface by hand. The potentials have no explicit long-range electrostatics. PET-MAD's energies favour large dipoles more than r²SCAN's do, so it probably exaggerates differences between layers. The slab's free faces can set its gap. The melt's height is fixed by an assumed volume for each oxide, which the added thickness mostly repeats.", "note": "This is one small glass. Its step scatters from glass to glass by 0.6 to 1.2 V, depending on the layer, so only the mean of many is a prediction. A state's shares are as the DFT code divides it among the atoms, and another division would give other shares.", "zero_of_the_shifts": "The blank only adds HfO₂ to HfO₂, which should shift nothing, yet its vacuum step lies 0.26 ± 0.05 V from that of the stack with no layer, for an unknown cause. So the zero of these shifts is unsure by about that much, and those from the blank were mostly more negative than the measured ones.", "threshold_shift_of_all_cells_V": {"mean": 0.291, "standard_error": 0.074, "cells": 128, "mean_from_the_stack_with_no_layer": 0.556}, "r2SCAN": {"vacuum_step_hafnia_less_silica_eV": -2.0, "slab_gap_eV": 2.182, "highest_filled_state_shares": {"Si": 0.01, "O": 0.94, "Hf": 0.0, "Al": 0.05, "Nb": 0.0}, "lowest_empty_state_shares": {"Si": 0.0, "O": 0.3, "Hf": 0.06, "Al": 0.0, "Nb": 0.64}, "threshold_shift_V": 0.759, "largest_force_left_eV_per_angstrom": 0.083, "dopants": {"Al": {"effective_coordination_number": 3.93, "oxygen_bond_angstrom": 1.767, "share_of_its_oxygens_on_Si": 0.48, "share_of_its_oxygens_on_Hf": 0.43}, "Nb": {"effective_coordination_number": 5.2, "oxygen_bond_angstrom": 1.948, "share_of_its_oxygens_on_Si": 0.18, "share_of_its_oxygens_on_Hf": 0.73}}, "Si_O_Si_bridges": 42, "oxygens_on_one_Si": 12, "O_O_bonds": 0}, "structure_from_the_learned_potentials": {"cell_angstrom": [10.5, 10.5, 29.0], "elements": "Si Si O O O O Si Si O Si Si Si O O Si O O O O O Si Si Si O Si Si O O Si Si O Si O O O O O Si Si O O O O O O O O O O O Si O Si O O O Si O O O Si O O O O O O O O Si Si O O O O O Hf Hf Hf O O O Hf O O O O O Hf O Hf O Hf O O O O Hf O O Hf O Hf Hf Hf O O Hf Hf O Hf O O O O O Hf O O O O O Hf Hf Hf O Hf O Hf O O O O O O Hf O O O O O Hf O Hf O O Al O O O Al O O Al O O O Al O Al O Nb O O Al Nb", "tags": "1110111010001000001010101001111100010000111001100100101001011110011001011121111112121222212121211222122211121122221211122121211222111122222211211111111111111111111111", "positions_angstrom": [[4.004, 0.446, 12.82], [8.092, 1.098, 9.353], [1.753, 5.606, 9.633], [2.651, 1.291, 7.397], [2.868, 0.828, 13.917], [9.236, 9.082, 11.916], [5.308, 8.962, 14.839], [8.625, 1.405, 6.288], [5.893, 7.763, 18.009], [2.862, 2.906, 7.328], [1.826, 6.92, 8.68], [10.411, 3.842, 6.238], [3.134, 6.059, 13.366], [6.499, 3.457, 7.561], [7.624, 4.631, 7.605], [4.256, 3.054, 6.406], [7.015, 5.874, 6.781], [8.949, 10.359, 5.865], [5.098, 9.917, 13.508], [7.37, 8.236, 5.739], [0.475, 1.459, 10.445], [3.783, 0.12, 7.435], [2.14, 4.053, 9.981], [3.461, 9.398, 6.404], [8.124, 7.818, 11.883], [7.291, 8.768, 8.946], [8.755, 1.414, 7.931], [8.584, 4.61, 13.902], [9.365, 4.999, 12.486], [7.539, 3.882, 10.443], [0.877, 2.931, 9.92], [4.334, 5.901, 14.374], [2.096, 7.242, 5.534], [6.136, 8.044, 8.056], [7.091, 1.838, 5.802], [7.116, 2.535, 13.402], [9.135, 4.276, 7.151], [0.604, 6.722, 6.022], [6.324, 7.329, 6.592], [3.176, 3.6, 8.786], [4.779, 1.897, 12.47], [0.638, 1.185, 12.07], [7.291, 2.366, 9.905], [7.843, 4.937, 9.169], [9.776, 2.42, 5.656], [7.416, 8.073, 10.416], [1.902, 8.269, 9.696], [1.421, 3.504, 6.821], [3.222, 7.095, 7.857], [8.858, 3.901, 11.375], [3.409, 7.758, 6.379], [8.639, 8.682, 7.986], [8.038, 3.219, 14.576], [4.869, 7.239, 5.87], [3.317, 10.144, 11.499], [10.0, 7.893, 5.757], [8.78, 8.806, 6.338], [1.415, 0.303, 9.809], [7.026, 10.352, 9.194], [6.208, 4.064, 11.406], [5.767, 3.193, 12.732], [5.002, 7.396, 14.514], [2.763, 3.995, 11.426], [5.224, 0.85, 7.21], [3.758, 9.966, 8.896], [0.422, 5.071, 12.618], [5.26, 4.343, 13.893], [0.204, 5.249, 5.401], [0.657, 6.54, 7.639], [2.627, 9.741, 10.038], [5.748, 2.313, 6.689], [9.429, 0.95, 10.269], [0.926, 9.653, 16.368], [6.036, 2.45, 19.82], [7.777, 2.46, 23.594], [3.063, 4.125, 18.009], [7.25, 6.05, 17.951], [4.625, 4.197, 19.466], [4.565, 7.684, 19.466], [0.66, 7.548, 17.996], [3.483, 9.468, 19.667], [2.527, 5.965, 23.587], [9.777, 7.734, 19.43], [10.218, 2.463, 23.536], [3.098, 7.651, 17.966], [7.779, 5.959, 23.588], [2.52, 9.464, 23.591], [10.172, 7.716, 21.58], [8.923, 7.712, 23.166], [9.459, 7.592, 15.16], [6.336, 9.46, 22.066], [0.82, 2.55, 19.93], [8.924, 0.709, 23.168], [0.774, 5.912, 19.957], [7.45, 4.207, 21.777], [6.796, 8.98, 15.655], [0.739, 9.429, 19.862], [3.67, 0.711, 23.166], [4.922, 0.71, 21.582], [7.452, 0.708, 21.78], [10.254, 1.032, 16.215], [4.923, 7.709, 21.579], [3.67, 7.713, 23.163], [3.673, 4.212, 23.168], [9.725, 0.71, 19.557], [6.05, 9.576, 19.821], [8.863, 6.402, 11.828], [1.087, 5.965, 22.06], [7.145, 9.362, 17.974], [5.985, 5.866, 19.817], [6.337, 5.959, 22.065], [7.451, 7.712, 21.778], [4.922, 4.211, 21.583], [10.174, 0.711, 21.58], [8.402, 7.786, 17.852], [10.219, 5.964, 23.533], [1.98, 5.927, 18.351], [5.82, 0.758, 17.737], [3.434, 2.4, 19.674], [2.2, 7.716, 21.772], [2.202, 0.715, 21.775], [3.164, 0.717, 17.863], [6.336, 2.457, 22.066], [7.264, 2.563, 18.047], [1.084, 9.465, 22.061], [8.644, 9.546, 19.516], [4.612, 0.664, 19.515], [10.215, 9.465, 23.536], [1.087, 2.464, 22.063], [2.525, 2.464, 23.592], [8.537, 0.818, 17.517], [1.099, 8.844, 13.54], [8.342, 4.24, 17.966], [7.168, 6.162, 16.025], [4.961, 9.46, 23.534], [8.924, 4.209, 23.164], [4.967, 2.46, 23.54], [4.969, 5.964, 23.539], [7.772, 9.461, 23.599], [2.201, 4.214, 21.777], [3.461, 5.917, 19.738], [9.774, 4.262, 19.475], [10.173, 4.21, 21.578], [1.921, 9.315, 18.172], [4.323, 9.649, 15.944], [7.333, 7.855, 13.267], [2.687, 2.276, 14.898], [2.212, 3.688, 14.215], [0.596, 0.889, 18.152], [8.695, 2.428, 19.619], [0.217, 8.673, 15.109], [6.977, 3.18, 15.865], [9.295, 2.391, 15.171], [4.424, 0.736, 16.575], [5.733, 4.063, 17.762], [1.536, 2.09, 16.306], [8.739, 6.019, 19.632], [5.278, 3.886, 15.901], [0.662, 4.172, 18.0], [2.092, 4.72, 12.882], [9.796, 10.349, 14.561], [10.476, 10.086, 12.831], [4.237, 5.316, 15.875], [4.291, 2.316, 15.812], [7.743, 7.482, 14.984], [1.948, 2.557, 18.3]]}, "structure_after_r2SCAN": {"cell_angstrom": [10.5, 10.5, 29.0], "elements": "Si Si O O O O Si Si O Si Si Si O O Si O O O O O Si Si Si O Si Si O O Si Si O Si O O O O O Si Si O O O O O O O O O O O Si O Si O O O Si O O O Si O O O O O O O O Si Si O O O O O Hf Hf Hf O O O Hf O O O O O Hf O Hf O Hf O O O O Hf O O Hf O Hf Hf Hf O O Hf Hf O Hf O O O O O Hf O O O O O Hf Hf Hf O Hf O Hf O O O O O O Hf O O O O O Hf O Hf O O Al O O O Al O O Al O O O Al O Al O Nb O O Al Nb", "tags": "1110111010001000001010101001111100010000111001100100101001011110011001011121111112121222212121211222122211121122221211122121211222111122222211211111111111111111111111", "positions_angstrom": [[3.987, 0.448, 12.668], [8.082, 1.091, 9.343], [1.762, 5.617, 9.643], [2.651, 1.291, 7.397], [2.88, 0.803, 13.803], [9.185, 8.987, 11.634], [5.297, 8.921, 14.577], [8.625, 1.405, 6.288], [5.677, 7.647, 17.675], [2.862, 2.906, 7.328], [1.826, 6.92, 8.68], [10.411, 3.842, 6.238], [3.041, 6.103, 13.167], [6.499, 3.457, 7.561], [7.624, 4.631, 7.605], [4.256, 3.054, 6.406], [7.015, 5.874, 6.781], [8.949, 10.359, 5.865], [5.143, 9.958, 13.306], [7.37, 8.236, 5.739], [0.47, 1.506, 10.391], [3.783, 0.12, 7.435], [2.117, 4.056, 9.941], [3.461, 9.398, 6.404], [8.073, 7.752, 11.745], [7.291, 8.768, 8.946], [8.755, 1.414, 7.931], [8.484, 4.588, 13.78], [9.302, 4.96, 12.388], [7.503, 3.868, 10.382], [0.836, 2.962, 9.823], [4.258, 5.916, 14.149], [2.096, 7.242, 5.534], [6.136, 8.044, 8.056], [7.091, 1.838, 5.802], [6.99, 2.527, 13.167], [9.135, 4.276, 7.151], [0.604, 6.722, 6.022], [6.324, 7.329, 6.592], [3.176, 3.6, 8.786], [4.682, 1.903, 12.246], [0.645, 1.267, 12.016], [7.255, 2.345, 9.873], [7.843, 4.937, 9.169], [9.776, 2.42, 5.656], [7.286, 7.987, 10.349], [1.856, 8.276, 9.667], [1.421, 3.504, 6.821], [3.222, 7.095, 7.857], [8.815, 3.816, 11.324], [3.409, 7.758, 6.379], [8.639, 8.682, 7.986], [7.904, 3.174, 14.356], [4.869, 7.239, 5.87], [3.267, 10.112, 11.431], [10.0, 7.893, 5.757], [8.78, 8.806, 6.338], [1.367, 0.296, 9.78], [7.026, 10.352, 9.194], [6.125, 4.112, 11.246], [5.647, 3.206, 12.52], [4.974, 7.381, 14.207], [2.71, 3.928, 11.394], [5.224, 0.85, 7.21], [3.758, 9.966, 8.896], [0.352, 5.066, 12.528], [5.137, 4.34, 13.682], [0.204, 5.249, 5.401], [0.657, 6.54, 7.639], [2.588, 9.731, 9.983], [5.748, 2.313, 6.689], [9.419, 0.943, 10.287], [0.795, 9.583, 16.001], [5.752, 2.362, 19.485], [7.456, 2.365, 23.235], [2.846, 4.033, 17.644], [7.021, 5.94, 17.653], [4.358, 4.112, 19.114], [4.309, 7.596, 19.098], [0.437, 7.486, 17.657], [3.207, 9.382, 19.322], [2.206, 5.87, 23.229], [9.529, 7.643, 19.072], [9.898, 2.368, 23.178], [2.874, 7.565, 17.593], [7.458, 5.864, 23.23], [2.2, 9.369, 23.233], [9.852, 7.62, 21.221], [8.603, 7.617, 22.808], [9.43, 7.446, 14.881], [6.016, 9.365, 21.708], [0.538, 2.447, 19.575], [8.604, 0.614, 22.81], [0.504, 5.818, 19.582], [7.129, 4.112, 21.418], [6.758, 8.908, 15.434], [0.455, 9.34, 19.523], [3.35, 0.616, 22.808], [4.602, 0.615, 21.223], [7.131, 0.612, 21.422], [10.078, 0.904, 15.891], [4.602, 7.614, 21.221], [3.35, 7.618, 22.805], [3.352, 4.117, 22.81], [9.478, 0.601, 19.188], [5.754, 9.463, 19.477], [8.784, 6.327, 11.694], [0.766, 5.87, 21.702], [6.916, 9.254, 17.638], [5.701, 5.782, 19.496], [6.016, 5.864, 21.707], [7.13, 7.616, 21.42], [4.602, 4.115, 21.225], [9.853, 0.616, 21.222], [8.186, 7.693, 17.504], [9.899, 5.869, 23.175], [1.74, 5.841, 17.972], [5.646, 0.688, 17.415], [3.156, 2.3, 19.332], [1.88, 7.62, 21.414], [1.881, 0.619, 21.417], [2.985, 0.623, 17.491], [6.015, 2.362, 21.708], [7.045, 2.456, 17.734], [0.764, 9.369, 21.703], [8.372, 9.448, 19.186], [4.369, 0.57, 19.15], [9.894, 9.369, 23.178], [0.767, 2.368, 21.705], [2.205, 2.369, 23.234], [8.374, 0.723, 17.19], [1.014, 8.865, 13.203], [8.135, 4.14, 17.638], [7.031, 6.055, 15.728], [4.641, 9.365, 23.176], [8.603, 4.113, 22.806], [4.647, 2.365, 23.182], [4.649, 5.869, 23.181], [7.451, 9.365, 23.241], [1.881, 4.118, 21.418], [3.183, 5.832, 19.376], [9.533, 4.166, 19.117], [9.853, 4.114, 21.22], [1.691, 9.23, 17.846], [4.288, 9.549, 15.682], [7.288, 7.84, 13.118], [2.56, 2.278, 14.687], [2.163, 3.768, 14.148], [0.417, 0.756, 17.83], [8.438, 2.324, 19.288], [0.123, 8.588, 14.743], [6.815, 3.104, 15.608], [9.143, 2.289, 14.879], [4.26, 0.67, 16.223], [5.551, 4.014, 17.472], [1.332, 2.006, 15.994], [8.477, 5.93, 19.291], [5.123, 3.865, 15.63], [0.44, 4.058, 17.654], [2.013, 4.74, 12.78], [9.62, 10.235, 14.217], [10.373, 10.093, 12.508], [4.162, 5.356, 15.654], [4.154, 2.308, 15.592], [7.708, 7.38, 14.788], [1.707, 2.469, 17.968]]}, "run_times": ["melt and quench of 2 cells with the learned potential PET-MAD, 64 runs (166 atoms): 2,433 to 7,485 s each on 4 vCPUs (AMD EPYC, Intel Xeon).", "r²SCAN relaxation, 128 runs (166 atoms): 93 to 1,123 s each on 16 vCPUs (AMD EPYC, Intel Xeon).", "HSE06 single point, 4 runs (166 atoms): 483 to 681 s each on 16 vCPUs (AMD EPYC)."]}